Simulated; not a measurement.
{"formula": "Pr2NiCoO6", "space_group": "R-3", "property": "magnetic ground state among collinear orders", "method": {"name": "r²SCAN+U (U = 2.4 eV on Ni and 2.3 eV on Co)", "program": "our DFT code", "known_error": "On oxides and halides with a U in our tests, it told rightly whether a magnet has a net moment or is an antiferromagnet in 158 of 184, missed measured ordered moments by 0.3 μB on average, and gave an order to 10 of 11 that really have none. Its competing phases and elements may have used any of our builds. Put on one zero, their energies agreed within 0.13 meV per atom in nine of ten, but about one magnetic run in fifty ended in another state."}, "notes": ["The moments are spins alone, and a site's is that within a sphere whose radius is about 0.4 of its atom's shortest bond.", "Pr is calculated as trivalent, with its 4f electrons held in the core, so their moment and levels are left out. Its PAW file is pslibrary's, regenerated with an added f projector that was set by agreement with VASP.", "Pr's filled 4f level can really lie above the anions' bands, and narrow the gap greatly.", "In our tests on oxides, the gap in r²SCAN with a U missed measured ones by 0.5 eV on average, and was about as often too wide as too narrow."], "caution": "Some of these results are doubtful; see the notes after them.", "values": {"magnetic_order_without_4f_moments": "ferromagnetic", "kind_of_order_is_decided_in_this_method": true, "net_moment_without_4f_moments_μB_per_formula_unit": 3.0, "magnetisation_without_4f_moments_T": 0.31, "site_moments_without_4f_moments_μB": {"Ni": 1.53, "Co": 1.43}, "list_of_orders": [{"order": "parallel spins", "energy_meV_per_magnetic_atom": 0}, {"order": "spins opposed in 1/6 of the Co–Ni pairs at 3.84 Å, 1/3 of the Ni–Ni pairs at 5.36 Å and 1/3 of the Co–Co pairs at 5.36 Å", "energy_meV_per_magnetic_atom": 24}, {"order": "spins opposed in 1/3 of the Co–Ni pairs at 3.84 Å, 2/3 of the Ni–Ni pairs at 5.36 Å and 2/3 of the Co–Co pairs at 5.36 Å", "energy_meV_per_magnetic_atom": 56}, {"order": "Co opposed to Ni (spins opposed in all of the Co–Ni pairs at 3.84 Å, none of the Ni–Ni pairs at 5.36 Å and none of the Co–Co pairs at 5.36 Å) (0.6 μB on Co)", "energy_meV_per_magnetic_atom": 128}]}, "structure": {"cell": {"a": 5.488, "c": 12.966}, "sites": [["Pr", "6c", 0, 0, 0.2506], ["Ni", "3a", 0, 0, 0], ["Co", "3b", 0, 0, 0.5], ["O", "18f", 0.0119, 0.4432, 0.2491]], "relaxed_in": "r²SCAN+U (U = 2.4 eV on Ni and 2.3 eV on Co)", "starting_structure": "a calculated one from the Alexandria database"}, "ground_state": {"method": "r²SCAN+U", "program": "our DFT code", "energy_above_hull_meV_per_atom": 0}, "notes_on_the_results": {"notes": ["By their coarse meshes of k-points, the list's energies can be several meV off.", "The pairs that O bridges at over 140° are Co–O–Ni at 3.84 Å (160°).", "This is the lowest state found from 14 collinear starts. The list's distances and energies, per Ni or Co atom, are from rougher runs with fewer k-points, on the structure relaxed from parallel spins. With the two compared states relaxed and with the full k-points, the best other state of short period (spins opposed in 1/3 of the Co–Ni pairs at 3.84 Å, 2/3 of Ni–Ni at 5.36 Å and 2/3 of Co–Co at 5.36 Å) lies 49 meV per Ni or Co atom higher. An order that turns over less often, as with two layers up and two down, or unevenly, as with one spin in four, lies closer to parallel spins, at +22 meV per Ni or Co atom with the full k-points, but isn't counted as the best other state. The list leaves out further states, from +67 up.", "The electrons with a U may settle in several states, and this is the lowest that a search found in this cell."]}}